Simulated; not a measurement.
{"property": "migration barrier, by several methods", "host": "GeO2", "host_structure": "α-quartz", "defect": "interstitial In", "charge": 3, "unpaired_electrons": 0, "definition": "The highest point of the lowest path that was found on which the guest can travel without end in at least one direction, counted from the defect's lowest form (a form is a relaxed local minimum), at a fixed charge and spin. As for diffusion in equilibrium, the path needn't pass through that form, though a guest that starts there has to get out of it first. The guest may take a host atom's site while that atom stays beside it (within 3.3 Å for the lowest form, unless the path has a lower one, and about 4.7 Å on the way, or 0.3 Å more in the larger cell). It leaves out the energy to form the defect, and any trapping at others. That path is r²SCAN's, for travel along [0 0 1]. A rough first look in r²SCAN tried the charges +3 and +1. This one was taken as the lowest of those over part of the gap. It needn't be the stable one at a given Fermi level.", "in_every_method": "The structures are r²SCAN's, in fixed supercells on the host's r²SCAN lattice, and the other methods' values are at those. A method shares the doubts of those that it builds on. There is no zero-point, thermal or spin–orbit term, and the two functionals have no added dispersion term. The values are for supercells with no spin polarisation, and a state with opposite moments on two parts of the defect can be lower. A charged cell has a uniform background, and no correction, which would nearly cancel in a barrier.", "check_against_measurements": "The only measured barriers of interstitials in oxides were of H, Li and He in TiO₂, SnO₂ and In₂O₃. The methods agreed far better with each other than with those. The search can miss a lower form or path, which no later method would mend, and a measured barrier can include trapping or be along a harder direction.", "methods": [{"method": "r²SCAN", "program": "dft", "how": "Plane-wave PAW DFT, on the host's r²SCAN lattice, with the supercell fixed and all atoms free. Forms were relaxed from many starts and joined by climbing-image elastic bands, in r²SCAN at 420 eV, in 72 sites with one mean-value k-point. The search then went on from its low forms and hops in 243 sites with the Γ point. In all it took 120 relaxations and 71 bands in r²SCAN. r²SCAN's barrier is from single points on the deciding structures, at 520 eV with one mean-value k-point. Those runs were made earlier, and aren't among the times below.", "known_error": "It missed 5 measured barriers in oxides by 0.42 eV on average (at worst 1.16 too low).", "barrier_eV": 0.43}, {"method": "HSE06", "program": "dft", "how": "r²SCAN's value, plus the change from r²SCAN to HSE06 in self-consistent single points, in 72 sites at 520 eV with one mean-value k-point.", "known_error": "It missed 5 measured barriers in oxides by 0.44 eV on average (at worst 1.17 too low).", "barrier_eV": 0.42}, {"method": "RPA+ on r²SCAN's orbitals", "program": "dft", "how": "r²SCAN's value, plus the change from r²SCAN to exact exchange with random-phase correlation and a local short-range correction, evaluated once on r²SCAN's orbitals. That is for the whole cell of 72 sites at 500 eV, without the cores' correlation, at the one k-point (½, ½, 0).", "known_error": "It missed 5 measured barriers in oxides by 0.47 eV on average (at worst 1.16 too low). Another k-point moved its change by up to 0.24 eV in a test with a small gap, and by 0.03 or less in four others.", "barrier_eV": 0.43, "each_run_with_its_scf": ["13.6 minutes on 32 vCPUs, with 20 GiB", "14.8 minutes on 32 vCPUs, with 20 GiB"]}, {"method": "RPA+ on HSE06's orbitals", "program": "dft", "how": "HSE06's value, plus the change from HSE06 to exact exchange with random-phase correlation and a local short-range correction, evaluated once on HSE06's orbitals. That is for the whole cell of 72 sites at 500 eV, without the cores' correlation, at the one k-point (½, ½, 0).", "known_error": "It missed 5 measured barriers in oxides by 0.47 eV on average (at worst 1.16 too low). Other k-points moved its change by up to 0.05 eV in five hops in Si and Ge.", "barrier_eV": 0.42, "each_run_with_its_scf": ["17.9 minutes on 32 vCPUs, with 24 GiB", "19.7 minutes on 32 vCPUs, with 24 GiB"]}, {"method": "CCSD(T) embedded in RPA+", "program": "dft", "how": "The value in RPA+ on HSE06's orbitals, plus the change when coupled cluster with singles, doubles and perturbative triples replaces it for 66 electrons on and around 1 In and 7 O, in the same cell and at the same k-point. It keeps about 8 to 11 virtual natural orbitals for each occupied one, with an MP2 correction for more. The rest of the crystal stays in RPA+.", "known_error": "It missed 5 measured barriers in oxides by 0.46 eV on average (at worst 1.13 too low). A larger region or more virtual orbitals moved it by up to 0.03 eV in five simple closed-shell hops.", "barrier_eV": 0.45, "each_run_with_its_scf_and_rpa": ["52.2 minutes on 32 vCPUs, with 39 GiB", "48.7 minutes on 32 vCPUs, with 39 GiB"]}], "warnings_in_those_runs": {"correlation_precision": "With these settings, the correlated method runs partly below double precision."}, "structures": {"about": "r²SCAN's places in the smaller cell, in Å, of the atoms near the change, at the minimum and then at the saddle, where like atoms are paired by nearness. The saddle needn't lie beside the minimum, so the arrows needn't show a single hop, and an atom's periodic image may be nearer to the guest than the place that is shown. A star marks CCSD(T)'s region.", "unit_cell_ang": [[4.986, 0.0, 0.0], [-2.493, 4.318, 0.0], [0.0, 0.0, 5.677]], "supercell_ang": [[9.973, 0.0, 0.0], [-4.986, 8.637, 0.0], [0.0, 0.0, 11.354]], "atoms": ["In* 0.00 0.00 0.00 → 0.47 0.66 -1.03", "O* 2.05 -0.24 -0.36 → 2.21 -0.18 -0.35", "O* -1.23 1.66 0.36 → -1.05 1.54 0.17", "O* -1.02 0.62 -1.99 → -1.24 0.60 -2.28", "O* 1.82 2.31 -1.44 → 1.95 2.13 -1.53", "O* -1.33 -1.16 1.33 → -1.26 -1.37 1.35", "O* -0.34 -1.73 -1.33 → -0.40 -1.64 -1.39", "O* 1.05 -0.58 1.98 → 1.18 -0.53 2.24", "O 1.11 -0.51 -3.43 → 0.98 -0.48 -3.38", "Ge -0.50 -0.84 -2.92 → -0.67 -0.98 -3.03", "Ge -2.40 1.26 -1.00 → -2.43 1.13 -0.97", "Ge 2.29 -1.45 1.00 → 2.17 -1.35 1.08", "Ge 3.04 1.16 -1.00 → 3.34 1.13 -0.93", "Ge -0.47 -0.85 2.91 → -0.46 -0.84 2.82", "O 1.09 2.74 1.44 → 1.14 2.72 1.38"]}, "run_times": ["r²SCAN single point, in the DFT code, 2 runs (73 atoms): 8 to 9 s each on 16 vCPUs (AMD EPYC).", "HSE06 single point, in the DFT code, 2 runs (73 atoms): 41 to 42 s each on 16 vCPUs (AMD EPYC).", "RPA+ single point on r²SCAN's orbitals, in the DFT code, 2 runs (73 atoms): 815 to 888 s each on 32 vCPUs (AMD EPYC).", "RPA+ single point on HSE06's orbitals, in the DFT code, 2 runs (73 atoms): 1,079 to 1,185 s each on 32 vCPUs (AMD EPYC, Intel Xeon).", "CCSD(T) within RPA+ single point on HSE06's orbitals, in the DFT code, 2 runs (73 atoms): 2,921 to 3,136 s each on 32 vCPUs (AMD EPYC)."]}